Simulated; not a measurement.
{"film": "amorphous AlN", "gas": "Kr", "method": "Plane-wave PAW DFT in VASP 6.6.1, at Γ, in fixed periodic cells with one neutral molecule or atom of the gas. The learned potential PET-MAD-S 1.6, with D3, proposed the sites and paths, and chose the optimiser's steps. Any structure here was then relaxed on r²SCAN+rVV10's own forces, with a cutoff of 400 eV and VASP's standard PAW datasets for most non-metals. Those settings also gave the vibrations, and leave multiple bonds such as N₂'s about 1% too long. Energies are single points at those structures, with more accurate datasets and a cutoff of 600 eV, in r²SCAN+rVV10, rev-vdW-DF2, PBE0-D3(BJ) and r²SCAN. The last lacks long-range dispersion, and any of them may prefer another site or path than the first's. Spin is assumed to be absent. Energies have no zero-point or thermal term, unless they say so.", "cells": "The film is modelled by 6 periodic cells, with no surface, which were chosen from 12 for a low energy and a wide gap. First the learned potential PET-MAD-S 1.6 quenched them from the melt at a median of about 100 K/ps, with springs to keep hot anions from pairing. r²SCAN, in an earlier build of our DFT code, then aged each by keeping whichever of over 100 local disturbances lowered it, and r²SCAN+rVV10 relaxed it to zero stress. This case tried 5 of them, with their atoms relaxed again in VASP.", "check_against_measurements": "This case has no verdict of its own. r²SCAN+rVV10's medians, with zero-point energy, were compared with measurements by marks that were set beforehand. Plain, melt-quenched amorphous SiO₂ passes, against silica glass. For He, Ne, H₂, O₂, Ar and N₂ the barriers to diffusion are off by 0.11 eV (14%) on average, and the permeabilities, at 200 to 1,000 °C, by a factor of 5. With Kr too, the permeabilities' activation energies are off by 0.16 eV (19%). Ar's barriers are too high, and O₂'s and N₂'s too low. SiO₂ of ordinary density that was built by bond switching is too open: its permeabilities are about 30 times too high, and their activation energies just miss their mark of 25%. A looser set of four barriers to diffusion, whose real films may differ from these cells, is off by 44%, and misses its mark of 35%. He's in amorphous ZrSiO₄ is within 1%, and water's is too low by under 10% in SiO₂ and by about a quarter in porous SiCOH, but H₂'s in hydrogenated carbon is six times too high. Against membranes that probably have pores or defects, with no mark, the activation energies of He and H₂ in SiC:H are six to eight times too high, and in the most methylated SiCOH, He's is about 20% too high and CO₂'s a third of the measured one. So a deposited film may pass a gas far more easily than these cells do.", "known_errors": "These are of the barrier to permeation in r²SCAN+rVV10, with percentages of the values' mean size. A case's cells scatter by 0.42 eV (37%) on average, as a standard deviation, so a median of five is itself rough. In cells of 22 films, nearly all of light elements, eight k-points or single points in a second code (our DFT code) each moved it by under 0.01 eV (under 1%) on average. Relaxing at the final settings moved it by 0.02 eV (1%), mostly through one cell that fell by a fifth. In the learned potential, eight copies of the cell with one molecule lowered it by 0.04 eV (3%) on average, and by up to 0.12 eV, in the 20 that converged. A harder search from another seed gave the same value, to 0.03 eV, in 24 of 28 cells, a lower one in two, a higher one in one, and no path in one. ", "film_alone": {"atoms_in_a_cell": {"Al": 54, "N": 54}, "density_g_per_cm3": 3.12, "median_gap_at_Γ_eV": {"r²SCAN+rVV10": 2.69, "rev-vdW-DF2": 2.27, "PBE0-D3(BJ)": 4.21, "r²SCAN": 2.74}}, "definitions": "A cell's path is the lowest that was found on which the gas can go on without end, in any one direction, through the periodic film. A window is a narrow place between two voids, and a top is a maximum of the energy along a path. The barrier to permeation is the highest top's energy minus the free gas's, and is negative where the whole path lies below that. The barrier to diffusion is that top's energy minus the cell's lowest site's, for a gas that has come to equilibrium among the sites. The gas has to stay whole, with no new covalent bond, though it may bind to a metal's ion, and H₂O, NH₃, HF and H₂ to any cation. Nothing here includes pinholes, cracks, grain boundaries, pores wider than a cell or transport after a reaction, any of which can carry far more in a real film. The potential searched the windows, dropping any hop in which the gas reacts, and it alone shows that a path joins up. DFT converged those of its tops that could be the highest, and their rivals, and then relaxed to both sides of the highest. A ring is a loop of the film's bonds at that top. The gas is followed in straight lines from the top to the minima on both sides, and may cross the smallest ring well before or after the top, which counts only if that ring is still whole. A larger ring is also named if one was found around the gas at the top. A top's lowest vibration is taken for the one along the path, and is left out. The gas's vibrations are harmonic, with the film held. One whose force constant is negative or under 0.05 eV/Å² is listed as soft, and is raised to that wherever it's used. The film's strain energy is that of its atoms as they stand, with the gas taken away, minus the relaxed film's. Two of the film's atoms count as bonded up to 0.33 Å beyond their covalent radii's sum, but not a metal to a metal, Si or Ge, nor two cations that only share an edge. A bond is listed as broken or made only if their distance also changes by more than 0.5 Å.", "cells_with_a_value": 5, "doubts": ["Some of these results are doubtful; see the notes after them."], "median_barrier_to_permeation_eV": {"r²SCAN+rVV10": 9.03, "rev-vdW-DF2": 8.5, "PBE0-D3(BJ)": 8.49, "r²SCAN": 9.42}, "methods_with_dispersion_agree_on_that": {"on_the_sign": true, "spread_eV": 0.54, "as_a_percent_of_r²SCAN+rVV10's": 6}, "median_barrier_to_diffusion_eV": {"r²SCAN+rVV10": 5.59, "rev-vdW-DF2": 5.24, "PBE0-D3(BJ)": 5.49, "r²SCAN": 5.62}, "r²SCAN+rVV10's_medians_with_the_gas's_zero-point_energy_eV": {"permeation": 9.06, "diffusion": 5.59}, "rough_permeability": {"about": "By transition-state theory at each cell's highest top alone: (kT/h) × (q_top/q_gas) × exp(−E/kT) × L²/(3V) ÷ RT. E is the barrier to permeation with no zero-point energy, L the path's repeat and V the cell's volume. q_top is the partition function of the gas's vibrations there, less the lowest, and q_gas the free ideal gas's in a unit volume, both from the bottoms of their wells. Every method takes r²SCAN+rVV10's vibrations. For a dilute gas, the flux through a film is this times the difference in pressure, divided by the thickness. It leaves out other paths and tops, tunnelling, the film's own motion and any change in the film on heating. It's therefore uncertain by a power of ten at best, and by many where the barrier is high, the film is cold or the cells differ.", "median_log10_of_mol_per_m_s_Pa": {"25 °C": {"r²SCAN+rVV10": -167.7, "rev-vdW-DF2": -158.7, "PBE0-D3(BJ)": -158.6, "r²SCAN": -174.3}, "200 °C": {"r²SCAN+rVV10": -111.1, "rev-vdW-DF2": -105.5, "PBE0-D3(BJ)": -105.4, "r²SCAN": -115.3}, "400 °C": {"r²SCAN+rVV10": -82.4, "rev-vdW-DF2": -78.5, "PBE0-D3(BJ)": -78.4, "r²SCAN": -85.4}}, "r²SCAN+rVV10's_in_each_cell": {"25 °C": [-171.1, -160.1, -170.4, -167.7, -160.0], "200 °C": [-113.2, -106.3, -112.8, -111.1, -106.3], "400 °C": [-83.9, -79.1, -83.6, -82.4, -79.1]}}, "by_cell": {"cell 1": {"search": "The potential tried 71 windows and relaxed 247 hops among 73 sites, in 73,673 force calls. The path repeats after 11.0 Å. DFT was run at 3 of its 10 tops, and at 1 of rival paths.", "highest_top": {"energy_above_the_free_gas_eV": {"r²SCAN+rVV10": 9.24, "rev-vdW-DF2": 9.21, "PBE0-D3(BJ)": 8.7, "r²SCAN": 9.57}, "r²SCAN+rVV10": {"it_is": "a converged saddle", "zero-point_energy_above_the_free_gas's_eV": 0.02, "gas's_wavenumbers_per_cm": [140, 240], "nearest_contacts_Å": "Kr···Al 2.46, Kr···Al 2.56, Kr···N 2.63, Kr···Al 2.63, Kr···N 2.67, Kr···N 2.93", "gas's_Bader_charge": -0.16, "from_its_centre_to_the_untouched_film's_nearest_atom_Å": 0.98, "film's_largest_move_Å": "N 2.03", "film's_strain_energy_eV": 6.39, "film's_bonds_changed": {"broken": {"Al–N": 3}, "made": {"Al–N": 2}}, "film's_atoms_within_4_Å_of_that_centre": "Al 0.63 0.15 2.37; Al -1.66 -1.32 -1.44; N 2.10 -0.57 1.46; Al -0.33 1.72 -1.96; N -1.50 0.35 -2.18; N 0.91 2.67 -0.78; N -0.68 -0.97 2.75; N -2.32 -1.87 0.32; N 0.11 1.95 2.40; Al 3.11 -0.35 -0.26; Al -1.25 -2.35 1.77; N -0.26 -2.11 -2.40; Al 1.20 -1.04 -2.80; Al -3.10 -0.29 0.91; N 2.46 -1.54 -1.46; Al 0.27 3.14 0.94; Al 1.83 -2.40 1.73; N 0.91 0.95 -3.27; N 0.19 -3.28 1.33; Al -3.05 1.28 -2.01; N -2.92 0.46 2.55"}}, "barrier_to_diffusion_eV": {"r²SCAN+rVV10": 5.59, "rev-vdW-DF2": 5.24, "PBE0-D3(BJ)": 5.49, "r²SCAN": 5.62}, "the_step_across_that_top_in_r²SCAN+rVV10": {"gas's_move_Å": 0.9, "film's_largest_move_Å": 1.6, "top_above_the_minima_on_its_two_sides,_at_the_relaxations'_settings_eV": [1.44, 0.48]}}, "cell 2": {"search": "The potential tried 70 windows and relaxed 232 hops among 67 sites, in 82,227 force calls. The path repeats after 10.5 Å. DFT was run at 2 of its 7 tops, and at 9 of rival paths.", "highest_top": {"energy_above_the_free_gas_eV": {"r²SCAN+rVV10": 8.58, "rev-vdW-DF2": 8.45, "PBE0-D3(BJ)": 8.04, "r²SCAN": 8.92}, "r²SCAN+rVV10": {"it_is": "a converged saddle", "zero-point_energy_above_the_free_gas's_eV": 0.03, "gas's_wavenumbers_per_cm": [180, 240], "nearest_contacts_Å": "Kr···Al 2.50, Kr···Al 2.60, Kr···N 2.61, Kr···N 2.62, Kr···N 2.70, Kr···Al 2.80", "gas's_Bader_charge": -0.14, "from_its_centre_to_the_untouched_film's_nearest_atom_Å": 1.48, "film's_largest_move_Å": "Al 1.77", "film's_strain_energy_eV": 5.2, "part_of_that_which_stays_once_the_film_is_relaxed_without_the_gas_eV": 0.18, "film's_bonds_changed": {"broken": {"Al–N": 8}, "made": {"Al–N": 8}}, "film's_atoms_within_4_Å_of_that_centre": "Al -0.43 2.08 -1.31; Al 2.01 -1.06 1.26; N 0.71 -2.38 0.78; N -2.13 1.29 -0.83; N 1.17 2.38 -0.51; Al 0.37 -2.55 -1.10; Al -2.85 -0.32 -0.07; N -2.18 -1.33 1.37; N 1.45 0.17 2.54; N -0.25 -1.59 -2.53; Al 2.68 1.38 -0.85; N 3.14 -0.34 -0.12; Al -0.76 -2.57 1.77; Al 0.74 3.15 1.06; Al -2.29 -0.11 2.69; Al -2.29 2.73 0.35; Al -2.03 -1.31 -2.95; N -3.22 -1.44 -1.51; N -1.02 3.28 1.71; Al 3.18 -1.55 -1.57; N -0.22 2.34 -3.11; N -2.99 1.43 2.09"}}, "barrier_to_diffusion_eV": {"r²SCAN+rVV10": 6.09, "rev-vdW-DF2": 5.96, "PBE0-D3(BJ)": 5.89, "r²SCAN": 6.05}, "the_step_across_that_top_in_r²SCAN+rVV10": {"gas's_move_Å": 4.4, "film's_largest_move_Å": 1.5, "smallest_ring_found_that_the_gas_passes_through": "Al₅N₅", "top_above_the_minima_on_its_two_sides,_at_the_relaxations'_settings_eV": [3.24, 2.08]}}, "cell 3": {"search": "The potential tried 70 windows and relaxed 182 hops among 66 sites, in 71,448 force calls. The path repeats after 10.6 Å. DFT was run at 2 of its 23 tops, and at 14 of rival paths.", "highest_top": {"energy_above_the_free_gas_eV": {"r²SCAN+rVV10": 9.19, "rev-vdW-DF2": 9.2, "PBE0-D3(BJ)": 8.67, "r²SCAN": 9.5}, "r²SCAN+rVV10": {"it_is": "a converged saddle", "zero-point_energy_above_the_free_gas's_eV": 0.03, "gas's_wavenumbers_per_cm": [200, 220], "nearest_contacts_Å": "Kr···Al 2.47, Kr···N 2.53, Kr···N 2.59, Kr···N 2.73, Kr···Al 2.76, Kr···Al 2.80", "gas's_Bader_charge": -0.15, "from_its_centre_to_the_untouched_film's_nearest_atom_Å": 1.61, "film's_largest_move_Å": "Al 1.07", "film's_strain_energy_eV": 5.65, "film's_bonds_changed": {"broken": {"Al–N": 3}, "made": {"Al–N": 2}}, "film's_atoms_within_4_Å_of_that_centre": "Al -1.32 0.49 -2.03; N -1.77 -1.33 1.21; N 2.03 -0.49 1.53; N -0.02 1.85 -2.01; Al 2.73 -0.40 -0.13; Al 1.11 0.88 2.42; N -1.01 -1.27 -2.32; Al -0.63 -2.64 1.05; N 0.80 2.43 1.43; Al 0.67 2.82 -0.50; Al -1.70 0.00 2.44; N 2.29 -0.61 -1.90; Al 1.36 0.89 -2.67; N -2.08 1.78 1.97; N -2.74 1.48 -1.39; N -0.17 0.18 3.46; Al -0.93 3.17 1.57; Al -3.42 -1.49 0.60; N -0.92 3.68 -0.26; Al -1.55 2.98 -1.81; Al -0.48 -3.18 -2.07; Al -3.35 1.76 0.55; N 3.65 1.29 0.34; N -0.41 -3.90 -0.29"}}, "barrier_to_diffusion_eV": {"r²SCAN+rVV10": 5.96, "rev-vdW-DF2": 6.09, "PBE0-D3(BJ)": 5.84, "r²SCAN": 5.89}, "the_step_across_that_top_in_r²SCAN+rVV10": {"gas's_move_Å": 2.5, "film's_largest_move_Å": 1.6, "smallest_ring_found_that_the_gas_passes_through": "Al₆N₆", "top_above_the_minima_on_its_two_sides,_at_the_relaxations'_settings_eV": [2.74, 1.78]}}, "cell 4": {"search": "The potential tried 70 windows and relaxed 208 hops among 88 sites, in 75,542 force calls. The path repeats after 10.6 Å. DFT was run at 1 of its 7 tops, and at 4 of rival paths. It found a dip beside the highest, and so searched on beyond that.", "highest_top": {"energy_above_the_free_gas_eV": {"r²SCAN+rVV10": 9.03, "rev-vdW-DF2": 8.5, "PBE0-D3(BJ)": 8.49, "r²SCAN": 9.42}, "r²SCAN+rVV10": {"it_is": "a converged saddle", "zero-point_energy_above_the_free_gas's_eV": 0.03, "gas's_wavenumbers_per_cm": [200, 230], "nearest_contacts_Å": "Kr···N 2.60, Kr···Al 2.63, Kr···Al 2.65, Kr···Al 2.66, Kr···N 2.72, Kr···N 2.74", "gas's_Bader_charge": -0.17, "from_its_centre_to_the_untouched_film's_nearest_atom_Å": 0.85, "film's_largest_move_Å": "N 1.82", "film's_strain_energy_eV": 4.99, "part_of_that_which_stays_once_the_film_is_relaxed_without_the_gas_eV": 0.36, "film's_bonds_changed": {"broken": {"Al–N": 7}, "made": {"Al–N": 7}}, "film's_atoms_within_4_Å_of_that_centre": "N -0.77 0.62 -2.41; Al -0.98 2.07 -1.29; Al -0.55 -0.79 2.47; Al 2.19 -1.48 0.29; N 1.33 -1.95 -1.33; N -2.19 -0.77 1.45; Al 0.53 -0.71 -2.60; N -0.04 1.09 2.53; N 1.01 -1.85 1.85; Al -2.89 0.25 0.05; N 2.78 0.52 0.66; N -2.15 1.99 0.26; Al 1.79 1.23 2.10; Al 2.17 2.09 -0.26; N 0.52 3.01 -0.72; Al -1.48 2.16 2.00; Al -2.17 -0.75 -2.51; N -3.40 0.47 -1.74; N -2.67 -2.38 -1.60; N -0.75 -1.65 -3.54"}}, "barrier_to_diffusion_eV": {"r²SCAN+rVV10": 4.27, "rev-vdW-DF2": 3.85, "PBE0-D3(BJ)": 4.19, "r²SCAN": 4.3}, "the_step_across_that_top_in_r²SCAN+rVV10": {"gas's_move_Å": 0.3, "film's_largest_move_Å": 0.7, "top_above_the_minima_on_its_two_sides,_at_the_relaxations'_settings_eV": [0.16, 0.02]}}, "cell 5": {"search": "The potential tried 70 windows and relaxed 232 hops among 77 sites, in 75,093 force calls. The path repeats after 10.5 Å. DFT was run at 7 of its 17 tops, and at 9 of rival paths.", "highest_top": {"energy_above_the_free_gas_eV": {"r²SCAN+rVV10": 8.57, "rev-vdW-DF2": 8.44, "PBE0-D3(BJ)": 8.05, "r²SCAN": 8.91}, "r²SCAN+rVV10": {"it_is": "a converged saddle", "zero-point_energy_above_the_free_gas's_eV": 0.03, "gas's_wavenumbers_per_cm": [220, 270], "nearest_contacts_Å": "Kr···Al 2.35, Kr···N 2.46, Kr···Al 2.48, Kr···N 2.54, Kr···N 2.54, Kr···Al 2.60", "gas's_Bader_charge": -0.22, "from_its_centre_to_the_untouched_film's_nearest_atom_Å": 1.99, "film's_largest_move_Å": "Al 0.59", "film's_strain_energy_eV": 2.68, "film's_bonds_changed": {"broken": {"Al–N": 1}}, "film's_atoms_within_4_Å_of_that_centre": "Al 1.52 0.59 1.70; N -0.26 0.90 -2.28; Al -0.16 -0.97 -2.28; N 0.22 -1.95 1.61; N -0.17 1.38 2.13; Al -1.39 -2.09 0.66; Al -1.99 1.22 1.18; Al 1.34 1.68 -1.49; N 2.44 0.99 0.05; N -0.77 -2.26 -1.15; N -2.57 -0.62 1.19; N -2.15 2.22 -0.52; Al -2.18 1.14 -2.04; Al 1.48 -3.03 0.76; Al -0.80 3.42 -0.38; N 1.46 -1.27 -2.99; Al 3.56 -0.62 -0.21; N 0.97 3.45 -0.88; N 2.89 -2.50 -0.40; N 2.61 -0.04 2.93"}}, "barrier_to_diffusion_eV": {"r²SCAN+rVV10": 4.26, "rev-vdW-DF2": 4.14, "PBE0-D3(BJ)": 4.24, "r²SCAN": 4.26}, "the_step_across_that_top_in_r²SCAN+rVV10": {"gas's_move_Å": 1.1, "film's_largest_move_Å": 1.0, "top_above_the_minima_on_its_two_sides,_at_the_relaxations'_settings_eV": [0.43, 0.25]}}}, "notes_on_the_results": {"doubts": ["The search in cell 1 stopped at its limit, so a lower path is more likely to have been missed there.", "The search in cell 2 stopped at its limit, so a lower path is more likely to have been missed there.", "The search in cell 3 stopped at its limit, so a lower path is more likely to have been missed there.", "Across cell 4's highest top the gas's centre moves only 0.3 Å, so there it only turns or shifts, and a lower path may avoid that.", "The search in cell 4 stopped at its limit, so a lower path is more likely to have been missed there.", "The search in cell 5 stopped at its limit, so a lower path is more likely to have been missed there."]}, "run_times": ["r²SCAN+rVV10 relaxation and vibrations of the free gas, in VASP (1 atoms): 47 s on 16 vCPUs (AMD EPYC).", "single points in r²SCAN+rVV10, then rev-vdW-DF2, then r²SCAN, then PBE0-D3(BJ), in VASP, 16 runs (1 to 109 atoms): 177 to 1,229 s each on 16 vCPUs (AMD EPYC, Intel Xeon).", "r²SCAN+rVV10 relaxation of the film alone, in VASP, 15 runs (108 atoms): 91 to 993 s each on 16 vCPUs (AMD EPYC, Intel Xeon).", "the search for sites and paths with the learned potential PET-MAD-S 1.6, 5 runs (109 atoms): 6,854 to 12,637 s each on 16 vCPUs (AMD EPYC, Intel Xeon).", "r²SCAN+rVV10 relaxation of the gas at a site, in VASP, 11 runs (109 atoms): 101 to 177 s each on 16 vCPUs (AMD EPYC, Intel Xeon).", "r²SCAN+rVV10 search for the saddle at a top, in VASP, 53 runs (109 atoms): 226 to 2,781 s each on 16 vCPUs (AMD EPYC, Intel Xeon).", "r²SCAN+rVV10 relaxations from both sides of the highest top, in VASP, 5 runs (109 atoms): 581 to 1,294 s each on 16 vCPUs (AMD EPYC, Intel Xeon).", "single points in r²SCAN+rVV10, in VASP, 10 runs (108 atoms): 152 to 249 s each on 16 vCPUs (AMD EPYC, Intel Xeon).", "r²SCAN+rVV10 vibrations of the gas in the held film, in VASP, 10 runs (109 atoms): 287 to 518 s each on 16 vCPUs (AMD EPYC, Intel Xeon)."]}